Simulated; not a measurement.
{"material": "amorphous Al₂O₃", "defect": "interstitial B", "method": "These results are calculated by density functional theory, in the hybrid HSE06 unless a key names another functional. The film is modelled by 6 periodic cells, with no surface, which were chosen from 8 for a low energy and a wide gap. First the learned potential PET-MAD-S 1.6 quenched them from the melt at about 60 K/ps, with springs to keep hot anions from pairing. r²SCAN then aged each by keeping whichever of over 100 local disturbances lowered it, and r²SCAN+rVV10 relaxed it to zero stress. Plain r²SCAN then relaxed its atoms once more. Each site is a random hollow of a cell. The film only relaxes about the defect, and isn't melted or annealed with it, so an impurity that was there during growth may be bonded otherwise. The search can move the defect by a bond or more, and to another place at each charge. Our plane-wave PAW DFT code relaxed each charge at fixed volume and spin, first in r²SCAN (500 eV) from distorted starts and from the neighbouring charges' structures, and then in HSE06 (450 eV) from the best of those, at the k-point (¼, ¼, ¼), with Γ too for the band edges. Spin–orbit coupling and zero-point motion are left out. Charged cells have Kumagai and Oba's correction, and vertical levels that of Gake et al., both in our own code, with the film's dielectric constants from perturbation theory in r²SCAN, at Γ in one to three of its cells.", "known_error": "In our tests, mostly on vacancies, H and main-group guests in oxides and nitrides, a site's thermodynamic level in HSE06 moved by 0.05 eV in VASP at the same structures (root mean square), by 0.2 in a cell four times as large, and by 0.2 with 60% more starts, which moved a mean of six sites by 0.1. Most hardly moved, and a few by 1 eV or more. Those starts moved HSE06's vertical levels by 0.4 eV, and formation energies in both HSE06 and r²SCAN by 0.2, apart from two sites in Si₃N₄. Where we compared them, HSE06's gaps of such cells lay from about 1.5 eV under measured ones (SiO₂ and AlN) to about 1 over (Nb₂O₅), so whether a level near an edge is in a real film's gap isn't settled.", "check_against_measurements": "In HSE06, eleven vertical levels in amorphous oxides were 0.9 eV from measured absorption, photoemission and detrapping energies (root mean square), which misses our bar of 0.6, though an absorption also has the attraction that these leave out. The error in a change was 1.2 eV, against 2.1 for predicting none. HSE06's thermodynamic levels in two silicate glasses failed against redox potentials in melts: under 80% of pairs were in order, and changes were worse than predicting none. A melt compensates each charge and these cells don't, and the errors follow the defect's charge, by about 1 eV for each unit.", "warnings": [], "definitions": "A level is the Fermi level at which two relaxed charges are equal in energy, whatever barrier lies between them. A vertical level keeps the atoms of its first charge, and has no attraction between electron and hole. Each method's edges are its own highest filled and lowest empty levels of the same cell with nothing added. They can be tail states, and they and the film's own traps can lie on the miscoordinated atoms that a fast quench leaves. U is the level at which a charge gains an electron less that at which it loses one. It is given only at sites where every carrier is on or beside the defect, and the spin on the B changes in both steps with no bond between anions made or broken, so its mean needn't be the difference of the mean levels. A carrier counts as spread if under about half of it lies in a sphere of 15 atoms' volume. So small a cell can't hold a shallow, hydrogen-like state. A state with no unpaired electron is spin-restricted. Each method has its own state of each charge, which is the lowest that it found, except that one with a spread carrier has to be 0.7 eV lower to count, and one with a carrier trapped elsewhere 0.5 eV. Charges that weren't tried can be lower, as the film itself can trap further carriers. A bond is any contact within 0.45 Å of the covalent radii's sum that no third atom bridges at over 80°. Formation energies have the Fermi level at the method's own valence edge, and exchange atoms with α-rhombohedral B. They leave out what the glass itself gained, where undoing the defect shows a gain. If the B held all the change, its formal valence would be the charge.", "charges_tried": ["+3", "+2", "+1"], "sites": 6, "levels": [{"charges": "+3/+2", "above_valence_edge_in_hse06_ev": {"mean": 4.32, "standard_deviation": 0.34, "sites": 6}, "below_conduction_edge_in_hse06_ev": {"mean": 1.14, "standard_deviation": 0.41, "sites": 6}, "above_valence_edge_by_site_in_hse06_ev": [3.8, 4.41, 4.55, 4.53, 4.64, 4.01], "above_valence_edge_where_all_carriers_are_on_or_beside_the_defect_in_hse06_ev": {"mean": 4.28, "standard_deviation": 0.36, "sites": 5}, "above_valence_edge_in_r2scan_ev": {"mean": 3.31, "standard_deviation": 0.35, "sites": 6}, "notes_on_hse06": ["At 1 of the 6 sites a carrier lies mainly on the film's atoms beyond the defect's first neighbours at charge +2, in a trap that the film has anyway or that the defect made."]}, {"charges": "+2/+1", "above_valence_edge_in_hse06_ev": {"mean": 2.62, "standard_deviation": 0.57, "sites": 6}, "below_conduction_edge_in_hse06_ev": {"mean": 2.84, "standard_deviation": 0.55, "sites": 6}, "above_valence_edge_by_site_in_hse06_ev": [2.82, 2.86, 2.76, 2.21, 3.36, 1.72], "above_valence_edge_where_all_carriers_are_on_or_beside_the_defect_in_hse06_ev": {"mean": 2.7, "standard_deviation": 0.6, "sites": 5}, "above_valence_edge_in_r2scan_ev": {"mean": 1.85, "standard_deviation": 0.63, "sites": 6}, "notes_on_hse06": ["At 1 of the 6 sites a carrier lies mainly on the film's atoms beyond the defect's first neighbours at charge +2, in a trap that the film has anyway or that the defect made."]}, {"charges": "+3/+1", "above_valence_edge_in_hse06_ev": {"mean": 3.47, "standard_deviation": 0.39, "sites": 6}, "below_conduction_edge_in_hse06_ev": {"mean": 1.99, "standard_deviation": 0.4, "sites": 6}, "above_valence_edge_by_site_in_hse06_ev": [3.31, 3.63, 3.65, 3.37, 4.0, 2.87], "above_valence_edge_in_r2scan_ev": {"mean": 2.58, "standard_deviation": 0.38, "sites": 6}}], "vertical_levels": [{"from_charge": "+2", "to_charge": "+3", "above_valence_edge_in_hse06_ev": {"mean": 0.7, "standard_deviation": 0.89, "sites": 5}, "below_conduction_edge_in_hse06_ev": {"mean": 4.76, "standard_deviation": 0.84, "sites": 5}, "above_valence_edge_by_site_in_hse06_ev": [0.83, 2.06, -0.04, null, 0.83, -0.16], "notes_on_hse06": ["At 2 of the 6 sites it lies within the valence band.", "At 1 of the 6 sites there is no value, as a carrier lay away from the defect, the orbital nearest the gap wasn't the defect's, the changed state wasn't found on it, or a calculation failed. The mean leaves such sites out."]}, {"from_charge": "+2", "to_charge": "+1", "above_valence_edge_in_hse06_ev": {"mean": 4.4, "standard_deviation": 0.19, "sites": 2}, "below_conduction_edge_in_hse06_ev": {"mean": 1.0, "standard_deviation": 0.02, "sites": 2}, "above_valence_edge_by_site_in_hse06_ev": [null, null, 4.54, null, null, 4.26], "notes_on_hse06": ["At 4 of the 6 sites there is no value, as a carrier lay away from the defect, the orbital nearest the gap wasn't the defect's, the changed state wasn't found on it, or a calculation failed. The mean leaves such sites out."]}, {"from_charge": "+1", "to_charge": "+2", "above_valence_edge_in_hse06_ev": {"mean": 0.23, "standard_deviation": 0.55, "sites": 5}, "below_conduction_edge_in_hse06_ev": {"mean": 5.26, "standard_deviation": 0.46, "sites": 5}, "above_valence_edge_by_site_in_hse06_ev": [0.29, 0.43, 0.97, -0.02, null, -0.5], "notes_on_hse06": ["At 2 of the 6 sites it lies within the valence band.", "At 1 of the 6 sites there is no value, as a carrier lay away from the defect, the orbital nearest the gap wasn't the defect's, the changed state wasn't found on it, or a calculation failed. The mean leaves such sites out."]}], "u_by_charge_in_hse06_ev": {"+2": {"mean": -1.58, "standard_deviation": 0.5, "sites": 5}}, "states_in_hse06": [{"charge": "+3", "sites_where_it_is_the_lowest_of_the_charges_tried_somewhere_in_the_gap": 6, "sites_by_unpaired_electrons": {"0": 6}, "bonds_of_the_added_B": {"O": {"mean_number": 3.2, "mean_length_angstrom": 1.4}}, "formation_energy_in_r2scan_ev": {"mean": -5.56, "standard_deviation": 0.78, "sites": 6}}, {"charge": "+2", "sites_by_where_its_carriers_lie": {"on or beside the defect": 5, "some trapped elsewhere in the film": 1}, "sites_where_it_is_the_lowest_of_the_charges_tried_somewhere_in_the_gap": 0, "sites_by_unpaired_electrons": {"1": 6}, "sites_by_element_with_most_spin": {"B": 5, "Al": 1}, "the_guests_spin_and_bonds_are_of": "the 5 of these sites with no carrier elsewhere", "spin_on_the_added_B_where_the_state_has_unpaired_electrons": {"mean": 0.57, "standard_deviation": 0.07, "sites": 5}, "bonds_of_the_added_B": {"O": {"mean_number": 2.6, "mean_length_angstrom": 1.43}, "Al": {"mean_number": 0.2, "mean_length_angstrom": 2.33}}, "formation_energy_in_r2scan_ev": {"mean": -2.24, "standard_deviation": 0.63, "sites": 6}}, {"charge": "+1", "sites_by_where_its_carriers_lie": {"on or beside the defect": 6}, "sites_where_it_is_the_lowest_of_the_charges_tried_somewhere_in_the_gap": 6, "sites_by_unpaired_electrons": {"0": 6}, "bonds_of_the_added_B": {"O": {"mean_number": 2.0, "mean_length_angstrom": 1.4}, "Al": {"mean_number": 1.0, "mean_length_angstrom": 2.15}}, "formation_energy_in_r2scan_ev": {"mean": -0.39, "standard_deviation": 0.29, "sites": 6}}], "film": {"cells": 6, "atoms_in_a_cell": {"Al": 44, "O": 66}, "atoms_of_all_its_cells_by_number_of_bonds_in_r2scan": {"Al": {"4": 123, "5": 122, "6": 19}, "O": {"2": 13, "3": 342, "4": 41}}, "density_in_r2scan_rvv10_g_per_cm3": 3.18, "static_dielectric_constant_in_r2scan": 7.95, "electronic_dielectric_constant_in_r2scan": 2.79, "gap_in_hse06_ev": 5.46, "gap_in_r2scan_ev": 4.36, "cells_found_to_trap_one_hole_stably_with_nothing_added_in_hse06": "6 of 6", "level_of_that_hole_above_valence_edge_in_hse06_ev": {"mean": 0.62, "standard_deviation": 0.25, "sites": 6}, "cells_found_to_trap_one_electron_stably_with_nothing_added_in_hse06": "0 of 6"}, "run_times": ["a batch of r²SCAN relaxations in our DFT code, 146 runs (110 to 111 atoms): 11 to 456 s each on 16 vCPUs (AMD EPYC).", "a batch of r²SCAN single points in our DFT code, 6 runs (110 atoms): 9 to 12 s each on 16 vCPUs (AMD EPYC).", "a batch of HSE06 relaxations in our DFT code, 34 runs (110 to 111 atoms): 52 to 752 s each on 16 vCPUs (AMD EPYC).", "a batch of HSE06 single points in our DFT code, 12 runs (110 to 111 atoms): 19 to 305 s each on 16 vCPUs (AMD EPYC, Intel Xeon)."]}